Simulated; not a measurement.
{"material": "amorphous HfAl₂O₅", "defect": "Al vacancy", "method": "These results are calculated by density functional theory, in the hybrid HSE06 unless a key names another functional. The film is modelled by 6 periodic cells, with no surface, which were chosen from 8 for a low energy and a wide gap. First the learned potential PET-MAD-S 1.6 quenched them from the melt at about 70 K/ps, with springs to keep hot anions from pairing. r²SCAN then aged each by keeping whichever of over 100 local disturbances lowered it, and r²SCAN+rVV10 relaxed it to zero stress. Plain r²SCAN then relaxed its atoms once more. Each site is a random Al atom of a cell. The film only relaxes about the defect, and isn't melted or annealed with it. The search can move the defect by a bond or more, and to another place at each charge. Our plane-wave PAW DFT code relaxed each charge at fixed volume and spin, first in r²SCAN (500 eV) from distorted starts and from the neighbouring charges' structures, and then in HSE06 (450 eV) from the best of those, at the k-point (¼, ¼, ¼), with Γ too for the band edges. Spin–orbit coupling and zero-point motion are left out. Charged cells have Kumagai and Oba's correction, and vertical levels that of Gake et al., both in our own code, with the film's dielectric constants from perturbation theory in r²SCAN, at Γ in one to three of its cells.", "known_error": "In our tests, mostly on vacancies, H and main-group guests in oxides and nitrides, a site's thermodynamic level in HSE06 moved by 0.05 eV in VASP at the same structures (root mean square), by 0.2 in a cell four times as large, and by 0.2 with 60% more starts, which moved a mean of six sites by 0.1. Most hardly moved, and a few by 1 eV or more. Those starts moved HSE06's vertical levels by 0.4 eV, and formation energies in both HSE06 and r²SCAN by 0.2, apart from two sites in Si₃N₄. Where we compared them, HSE06's gaps of such cells lay from about 1.5 eV under measured ones (SiO₂ and AlN) to about 1 over (Nb₂O₅), so whether a level near an edge is in a real film's gap isn't settled.", "check_against_measurements": "In HSE06, eleven vertical levels in amorphous oxides were 0.9 eV from measured absorption, photoemission and detrapping energies (root mean square), which misses our bar of 0.6, though an absorption also has the attraction that these leave out. The error in a change was 1.2 eV, against 2.1 for predicting none. HSE06's thermodynamic levels in two silicate glasses failed against redox potentials in melts: under 80% of pairs were in order, and changes were worse than predicting none. A melt compensates each charge and these cells don't, and the errors follow the defect's charge, by about 1 eV for each unit.", "definitions": "A level is the Fermi level at which two relaxed charges are equal in energy, whatever barrier lies between them. A vertical level keeps the atoms of its first charge, and has no attraction between electron and hole. Each method's edges are its own highest filled and lowest empty levels of the same cell with nothing added. They can be tail states, and they and the film's own traps can lie on the miscoordinated atoms that a fast quench leaves. U is the level at which a charge gains an electron less that at which it loses one. It is given only at sites where every carrier is on or beside the defect, so its mean needn't be the difference of the mean levels. A carrier counts as spread if under about half of it lies in a sphere of 15 atoms' volume. So small a cell can't hold a shallow, hydrogen-like state. A state with no unpaired electron is spin-restricted. Each method has its own state of each charge, which is the lowest that it found, except that one with a spread carrier has to be 0.7 eV lower to count, and one with a carrier trapped elsewhere 0.5 eV. Charges that weren't tried can be lower, as the film itself can trap further carriers. A bond is any contact within 0.45 Å of the covalent radii's sum that no third atom bridges at over 80°. Formation energies have the Fermi level at the method's own valence edge, and exchange atoms with fcc Al. They leave out what the glass itself gained, where undoing the defect shows a gain. An atom's spin or share is that in its Voronoi cell.", "charges_tried": ["−1", "−2", "−3"], "site": "6 of 6", "place_angstrom": [10.71, 4.69, 6.47], "bonds_of_the_Al_that_was_there_in_r2scan": "O at 1.78, O at 1.83, O at 1.85, O at 1.88, O at 1.93 Å", "the_host_cells_atoms_by_number_of_bonds_in_r2scan": {"Al": {"4": 12, "5": 16}, "Hf": {"5": 1, "6": 6, "7": 6, "8": 1}, "O": {"2": 1, "3": 59, "4": 10}}, "structure_before_relaxing_made_from_the_r2scan_host": {"lattice_angstrom": [[10.791, 0.1, -0.042], [0.098, 10.955, 0.252], [-0.041, 0.252, 10.757]], "positions_angstrom": {"Al1": [6.26, 1.24, 0.0], "Al2": [2.2, 8.17, 2.0], "Al3": [8.25, 2.68, 8.55], "Al4": [1.73, 4.39, 8.65], "Al5": [5.03, 7.85, 1.93], "Al6": [6.22, 3.87, 6.17], "Al7": [8.32, 8.06, 10.44], "Al8": [5.21, 2.36, 2.54], "Al9": [2.79, 6.66, 9.93], "Al10": [5.79, 10.55, 2.61], "Al11": [7.37, 8.32, 4.0], "Al12": [9.44, 3.88, 0.47], "Al13": [7.8, 1.38, 5.52], "Al14": [8.97, 5.98, 2.09], "Al15": [10.79, 7.15, 8.44], "Al16": [3.87, 10.4, 11.01], "Al17": [1.21, 5.73, 1.28], "Al18": [8.58, 11.52, 2.58], "Al19": [5.78, 8.23, 9.68], "Al20": [8.44, 5.61, 4.8], "Al21": [3.26, 4.06, 3.18], "Al22": [4.01, 8.1, 4.74], "Al23": [6.09, 8.08, 6.47], "Al24": [4.8, 5.66, 8.22], "Al25": [1.66, 9.48, 9.8], "Al26": [0.92, 7.46, 5.62], "Al27": [5.47, 5.59, 3.84], "Hf28": [10.23, 8.89, 2.64], "Hf29": [9.37, 9.44, 5.95], "Hf30": [7.17, 10.64, 8.34], "Hf31": [10.33, 0.57, 7.71], "Hf32": [10.05, 2.88, 3.55], "Hf33": [2.32, 0.38, 2.7], "Hf34": [3.43, 1.25, 8.37], "Hf35": [2.83, 5.14, 5.9], "Hf36": [5.97, 4.76, 0.58], "Hf37": [10.67, 1.09, 0.13], "Hf38": [4.91, 0.54, 5.57], "Hf39": [1.71, 1.91, 5.59], "Hf40": [2.41, 3.09, 0.57], "Hf41": [7.77, 5.65, 8.47], "O42": [0.86, 5.72, 5.5], "O43": [2.72, 6.77, 0.94], "O44": [7.21, 1.45, 9.35], "O45": [5.57, 7.2, 4.8], "O46": [9.09, 5.53, 6.43], "O47": [10.81, 8.14, 6.98], "O48": [5.6, 0.9, 3.52], "O49": [2.68, 7.49, 5.71], "O50": [5.9, 4.79, 9.34], "O51": [7.29, 10.73, 6.12], "O52": [8.58, 4.13, 9.64], "O53": [1.34, 9.62, 2.91], "O54": [8.56, 1.6, 7.09], "O55": [5.67, 6.25, 2.12], "O56": [6.11, 2.66, 1.03], "O57": [10.48, 11.08, 5.95], "O58": [9.45, 4.78, 3.56], "O59": [13.15, 9.38, 0.61], "O60": [-0.23, 8.3, 4.61], "O61": [5.24, 0.49, 7.6], "O62": [3.12, 10.33, 9.27], "O63": [6.23, 6.52, 7.42], "O64": [3.43, 2.3, 2.33], "O65": [1.74, 5.21, 10.32], "O66": [4.63, 0.95, 10.21], "O67": [6.18, 8.89, 2.85], "O68": [10.48, 3.11, 5.49], "O69": [4.88, 9.38, 5.66], "O70": [2.99, 0.43, 4.6], "O71": [7.94, 4.74, 1.31], "O72": [0.72, 7.22, 2.28], "O73": [6.04, 8.93, 8.05], "O74": [3.65, 8.19, 3.02], "O75": [0.9, 1.64, 3.52], "O76": [6.84, 4.92, 4.86], "O77": [8.54, 1.55, 3.9], "O78": [2.66, 2.94, 9.29], "O79": [6.27, 2.23, 5.59], "O80": [9.27, 2.2, 1.54], "O81": [0.21, 5.32, 8.19], "O82": [8.55, 9.76, 3.69], "O83": [9.18, 7.19, 9.13], "O84": [7.08, 11.22, 1.61], "O85": [5.12, 3.91, 3.25], "O86": [10.29, 5.37, 1.04], "O87": [3.62, 1.88, 6.47], "O88": [7.38, 3.86, 7.48], "O89": [9.89, 10.69, 1.68], "O90": [5.02, 8.71, 0.38], "O91": [1.57, 3.71, 6.96], "O92": [3.66, 5.63, 4.08], "O93": [1.4, 7.78, 9.37], "O94": [8.26, 6.88, 3.54], "O95": [2.59, 3.49, 4.71], "O96": [9.1, 9.95, 7.92], "O97": [0.3, 10.55, 9.79], "O98": [7.71, 8.2, 5.74], "O99": [4.42, 7.06, 9.39], "O100": [9.05, 7.74, 1.29], "O101": [0.27, 3.23, 10.95], "O102": [1.8, 1.01, 0.75], "O103": [1.81, 4.34, 2.19], "O104": [6.94, 6.92, 10.24], "O105": [2.96, 5.63, 8.12], "O106": [7.37, 9.47, 10.03], "O107": [9.83, 1.94, 9.12], "O108": [1.49, 0.99, 7.46], "O109": [4.17, 10.64, 2.01], "O110": [4.07, 4.28, 0.65], "O111": [4.7, 4.6, 6.67]}}, "gap_in_hse06_ev": 5.51, "gap_in_r2scan_ev": 4.44, "levels": [{"charges": "−1/−2", "above_valence_edge_in_hse06_ev": 1.94, "below_conduction_edge_in_hse06_ev": 3.57, "above_valence_edge_in_r2scan_ev": 1.08}, {"charges": "−2/−3", "above_valence_edge_in_hse06_ev": 1.44, "below_conduction_edge_in_hse06_ev": 4.07, "above_valence_edge_in_r2scan_ev": 0.65}, {"charges": "−1/−3", "above_valence_edge_in_hse06_ev": 1.69, "below_conduction_edge_in_hse06_ev": 3.82, "above_valence_edge_in_r2scan_ev": 0.86}], "vertical_levels": [{"from_charge": "−1", "to_charge": "−2", "above_valence_edge_in_hse06_ev": 6.07, "below_conduction_edge_in_hse06_ev": -0.56, "notes_on_hse06": ["Here it lies within the conduction band."]}, {"from_charge": "−2", "to_charge": "−3", "above_valence_edge_in_hse06_ev": 3.08, "below_conduction_edge_in_hse06_ev": 2.43}], "u_by_charge_in_hse06_ev": {"−2": -0.5}, "states_in_hse06": [{"charge": "−1", "unpaired_electrons": 0, "carriers": "on or beside the defect", "lowest_of_the_charges_tried_at_fermi_levels": "below 1.69 eV", "formation_energy_in_r2scan_ev": 11.78, "correction_included_in_hse06_ev": 0.29, "Al_atoms_that_moved_over_1.2_angstrom_and_may_have_moved_the_defect": 1, "new_bonds_between_anions": ["O68–O91 at 1.45 Å"], "other_minima": [{"uncorrected_energy_over_this_in_hse06_ev": 0.3, "unpaired_electrons": 0, "carriers": "some trapped elsewhere in the film"}, {"uncorrected_energy_over_this_in_hse06_ev": 0.78, "unpaired_electrons": 2}], "unpaired_electrons_tried_in_either_method": [0, 2], "starts": {"HSE06": 3, "r²SCAN": 15}, "largest_force_ev_per_angstrom": 0.03, "relaxed_positions_of_atoms_that_moved_over_0.15_angstrom": {"Al3": [8.19, 2.78, 8.43], "Al4": [1.65, 4.25, 8.76], "Al6": [6.12, 3.89, 6.06], "Al9": [2.65, 6.72, 9.98], "Al12": [10.17, 4.4, -0.61], "Al13": [7.94, 1.51, 5.4], "Al19": [5.58, 8.1, 9.59], "Al24": [4.62, 5.56, 8.15], "Hf31": [10.45, 0.84, 7.58], "Hf32": [10.34, 3.0, 3.01], "Hf34": [3.57, 1.18, 8.34], "Hf35": [2.58, 5.13, 5.82], "Hf38": [5.08, 0.51, 5.54], "Hf39": [1.91, 1.71, 5.57], "Hf40": [2.56, 3.01, 0.54], "Hf41": [7.71, 5.76, 8.24], "O44": [7.12, 1.57, 9.26], "O45": [5.44, 7.17, 4.86], "O46": [8.76, 5.92, 6.59], "O50": [5.53, 4.79, 9.47], "O51": [7.44, 10.85, 6.1], "O52": [8.58, 4.27, 9.45], "O54": [8.73, 1.93, 6.9], "O55": [5.57, 6.25, 2.23], "O63": [6.01, 6.56, 7.46], "O65": [1.96, 5.14, 10.43], "O68": [11.08, 2.87, 6.51], "O70": [3.1, 0.31, 4.54], "O71": [7.71, 4.9, 1.4], "O77": [8.76, 1.68, 3.8], "O78": [2.91, 2.91, 9.31], "O80": [9.54, 2.09, 1.47], "O81": [0.14, 5.31, 8.75], "O85": [5.06, 3.79, 3.57], "O87": [3.77, 1.84, 6.41], "O88": [7.14, 3.92, 7.49], "O91": [1.48, 3.42, 7.07], "O92": [3.49, 5.6, 4.0], "O94": [8.41, 6.9, 3.59], "O95": [2.42, 3.45, 4.67], "O96": [9.18, 10.2, 7.92], "O97": [0.43, 10.69, 9.69], "O98": [7.63, 8.33, 5.72], "O99": [4.18, 7.08, 9.26], "O101": [0.51, 3.21, 10.36], "O103": [1.5, 4.06, 2.23], "O104": [6.79, 6.98, 10.24], "O105": [2.77, 5.45, 8.0], "O106": [7.55, 9.63, 10.11], "O107": [9.63, 1.87, 9.14], "O108": [1.73, 0.79, 7.44], "O110": [3.95, 4.31, 1.29], "O111": [4.59, 4.62, 6.54]}}, {"charge": "−2", "unpaired_electrons": 1, "carriers": "on or beside the defect", "formation_energy_in_r2scan_ev": 12.86, "correction_included_in_hse06_ev": 0.71, "Al_atoms_that_moved_over_1.2_angstrom_and_may_have_moved_the_defect": 1, "atoms_with_most_spin": [{"atom": "O91", "spin": 0.82, "from_where_the_vacancy_was_made_angstrom": 2.1, "bonds": "Al at 1.85, Hf at 2.25, Hf at 2.34 Å"}, {"atom": "O42", "spin": 0.1, "from_where_the_vacancy_was_made_angstrom": 1.6, "bonds": "Al at 1.71, Hf at 1.96 Å"}], "other_minima": [{"uncorrected_energy_over_this_in_hse06_ev": -0.24, "unpaired_electrons": 1, "carriers": "some trapped elsewhere in the film"}, {"uncorrected_energy_over_this_in_hse06_ev": 0.06, "unpaired_electrons": 1}, {"uncorrected_energy_over_this_in_hse06_ev": 0.21, "unpaired_electrons": 1}], "unpaired_electrons_tried_in_either_method": [1], "starts": {"HSE06": 4, "r²SCAN": 12}, "largest_force_ev_per_angstrom": 0.044, "relaxed_positions_of_atoms_that_moved_over_0.15_angstrom": {"Al12": [10.21, 4.4, -0.56], "Al18": [8.68, 11.39, 2.58], "Hf29": [9.42, 9.3, 6.02], "Hf41": [7.76, 5.74, 8.25], "O42": [0.89, 5.63, 5.72], "O46": [8.81, 5.97, 6.58], "O50": [5.75, 4.78, 9.36], "O51": [7.15, 10.79, 6.16], "O52": [8.62, 4.26, 9.49], "O57": [10.48, 10.93, 5.95], "O63": [6.1, 6.59, 7.41], "O65": [1.98, 5.19, 10.4], "O68": [10.6, 2.7, 5.4], "O71": [7.76, 4.87, 1.42], "O78": [2.81, 2.99, 9.28], "O80": [9.5, 1.89, 1.66], "O81": [0.18, 5.25, 8.74], "O85": [5.15, 3.82, 3.45], "O86": [10.36, 5.42, 0.86], "O89": [9.88, 10.45, 1.56], "O91": [1.68, 3.61, 7.03], "O98": [7.63, 8.33, 5.74], "O101": [0.43, 3.22, 10.69], "O110": [4.08, 4.29, 1.11]}}, {"charge": "−3", "unpaired_electrons": 0, "lowest_of_the_charges_tried_at_fermi_levels": "above 1.69 eV", "formation_energy_in_r2scan_ev": 13.51, "correction_included_in_hse06_ev": 1.42, "Al_atoms_that_moved_over_1.2_angstrom_and_may_have_moved_the_defect": 1, "unpaired_electrons_tried_in_either_method": [0], "starts": {"HSE06": 2, "r²SCAN": 8}, "largest_force_ev_per_angstrom": 0.024, "relaxed_positions_of_atoms_that_moved_over_0.15_angstrom": {"Al12": [10.24, 4.4, -0.58], "Al18": [8.66, 11.37, 2.59], "Al20": [8.59, 5.61, 4.88], "Al21": [3.34, 4.14, 3.06], "Hf35": [2.67, 5.1, 5.84], "Hf41": [7.76, 5.74, 8.25], "O46": [8.81, 5.94, 6.59], "O50": [5.74, 4.79, 9.36], "O52": [8.63, 4.26, 9.49], "O63": [6.1, 6.6, 7.4], "O65": [1.95, 5.15, 10.39], "O68": [10.53, 2.71, 5.43], "O71": [7.75, 4.87, 1.41], "O78": [2.83, 2.96, 9.34], "O80": [9.49, 1.87, 1.68], "O81": [0.19, 5.23, 8.71], "O85": [5.16, 3.83, 3.45], "O86": [10.35, 5.43, 0.84], "O89": [9.85, 10.44, 1.55], "O91": [1.78, 3.62, 6.98], "O94": [8.41, 6.9, 3.59], "O101": [0.41, 3.2, 10.72], "O110": [4.06, 4.31, 1.13]}}]}